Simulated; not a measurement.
{"formula": "SrMgNi", "space_group": "Immm", "property": "orbital make-up of the electronic states", "method": {"name": "r²SCAN, with Löwdin's projections of the states", "program": "our DFT code", "known_error": "In our tests on 61 crystals, our DFT code and VASP agreed within 0.05 eV on a centre and 1 point on a share nine times in ten, but another choice of orbitals often changes a share by 10 to 60% of itself, and typically moves a centre by 0.1 eV, or by 0.3 for an early metal's d and 0.7 for a metal's p."}, "notes": ["Our DFT code projects the states on free atoms' orbitals, made orthogonal by Löwdin's method, and our own script averages over energy, so counts and shares are approximate.", "A shell's centre is the mean energy of the middle 80% of its filled states, over all its element's atoms, and its marks are the means around their 10% and 90% points. Its count includes its share of the bonds, so a formally empty shell has one too.", "Energies are from the Fermi level, and states are counted down to −12 eV. A shell may have gaps between its marks, so its centre is a mean and needn't be a level. Weight in a distant band can pull a mark far out, and the centre too.", "Densities of states are of both spins, and are converged to about 5%, except beside narrow peaks and in dips. Those at the Fermi level are averaged over about 0.1 eV, so beside a steep edge they take in its tail.", "The empty d shell of Sr is projected on for the shares, and not for the counts.", "The d shell of Sr is wide enough to take in part of the neighbours' states, so its weight at the Fermi level can be too high."], "caution": "Some of these results are doubtful; see the notes after them.", "values": {"filled_shells": {"Ni 3d": {"electrons_per_atom": 9.2, "centre_eV": -1.32, "lower_mark_eV": -2.3, "upper_mark_eV": -0.6}}, "states_at_the_fermi_level_per_eV_per_atom": 0.4, "mean_states_per_eV_per_atom_in_ranges_from_the_fermi_level": {"−1.5 to 0 eV": 1.62, "−0.3 to 0 eV": 0.47, "0 to 0.3 eV": 0.49, "0 to 1.5 eV": 0.66}, "shares_at_the_fermi_level_percent": {"Sr 4d": 36, "Ni 3d": 24, "the rest": 40}, "states_at_the_fermi_level_per_eV_per_atom_of_its_element": {"Sr 4d": 0.44, "Ni 3d": 0.29}}, "structure": {"cell": {"a": 4.096, "b": 6.347, "c": 11.585}, "sites": [["Sr", "4i", 0, 0, 0.2957], ["Mg", "4g", 0, 0.2215, 0], ["Ni", "4j", 0.5, 0, 0.0964]], "relaxed_in": "r²SCAN", "starting_structure": "a calculated one from the Alexandria database"}, "ground_state": {"method": "r²SCAN", "program": "our DFT code", "energy_above_hull_meV_per_atom": 121, "magnetic_order": "none"}, "notes_on_the_results": {"notes": ["Within 1.5 eV of the Fermi level the density of states, per eV and atom and averaged over about 0.1 eV, is highest (3.03) at −0.70 eV. It stays above half of that from −1.43 to −0.53 eV. Within 1.5 eV of the Fermi level it is lowest (0.40) at the Fermi level.", "The rest of the states lies in shells that aren't named, such as most elements' outer s, or in no orbital, as between the atoms. At the Fermi level it is so large that the named shells are a poor description. Most metals' empty p shells aren't projected on, so their neighbours' counts and shares take in part of that weight."]}, "run_times": {"this_property": ["Our DFT code, r²SCAN single point with density of states, 2 runs (6 atoms, 9×9×9 k-mesh, 17×17×17 k-mesh for the density of states): 28 to 30 s each on 16 vCPUs (AMD EPYC).", "Of these, the runs added for the analysis of the shells (methods run: r²SCAN) used 8.0 vCPU-minutes.", "Of these, the runs added for the analysis of the Fermi level (methods run: r²SCAN) used 7.5 vCPU-minutes.", "A calculation may also rest on runs that weren't added for it."]}}